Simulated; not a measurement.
{"formula": "Ti2Ni3Pt4", "space_group": "C2/m", "property": "electric field gradients and quadrupole couplings", "method": {"name": "r²SCAN", "program": "our DFT code", "known_error": "These runs use our DFT code's usual PAW data, as the ground state did."}, "notes": ["The gradients are for atoms at rest. Vzz is the tensor's principal value of largest size. A coupling is the size of eQVzz/h, for the isotope's tabulated quadrupole moment Q (Stone, IAEA, INDC(NDS)-0833, 2021). A site's number counts its element's sites in the structure's order.", "Spin–orbit coupling is left out, which can move the gradients at and beside Pt. In our tests it moved some heavy elements' by next to nothing, and Bi's in Bi₂Se₃ by over half.", "The gradients are those of the magnetic state, whose order, uneven filling of the orbitals or slight distortion can give a site a gradient or an asymmetry that the structure's symmetry forbids. Where it makes a site's atoms differ, the largest is given. An NQR line leaves out the hyperfine field of that order, which would split it.", "The remaining notes are on the crystal's structure and ground state.", "r²SCAN can give a metal moments that are too large, or that the real one lacks, and can choose the wrong order."], "caution": "Some of these results are doubtful; see the notes after them.", "structure": {"cell": {"a": 8.436, "b": 3.827, "c": 7.98, "beta": 107.47}, "sites": [["Ti", "4i", 0.3295, 0, 0.7739], ["Ni", "2a", 0, 0, 0], ["Ni", "4i", 0.3366, 0, 0.4557], ["Pt", "4i", 0.0086, 0, 0.3365], ["Pt", "4i", 0.3352, 0, 0.1113]], "relaxed_in": "r²SCAN", "starting_structure": "a calculated one from the Alexandria database"}, "values": {"sites": {"Ti": {"Vzz_1e21_V_per_m2": -1.95, "asymmetry": 0.8, "isotope": "49Ti", "quadrupole_coupling_size_MHz": 11.7, "highest_NQR_line_MHz": 2.33}, "Ni1": {"Vzz_1e21_V_per_m2": -4.01, "asymmetry": 0.21, "isotope": "61Ni", "quadrupole_coupling_size_MHz": 15.7, "highest_NQR_line_MHz": 7.92}, "Ni2": {"Vzz_1e21_V_per_m2": -1.83, "asymmetry": 0.42, "isotope": "61Ni", "quadrupole_coupling_size_MHz": 7.18, "highest_NQR_line_MHz": 3.7}, "Pt1": {"Vzz_1e21_V_per_m2": -7.25, "asymmetry": 0.56, "Vzz_axis": "at 47° to its shortest bond (to Ni)"}, "Pt2": {"Vzz_1e21_V_per_m2": 12.3, "asymmetry": 0.02, "Vzz_axis": "at 47° to its shortest bond (to Ni)"}}}, "ground_state": {"method": "r²SCAN", "program": "our DFT code", "energy_above_hull_meV_per_atom": 73, "magnetic_order": "ferromagnetic", "kind_of_order_is_decided_in_this_method": false}, "notes_on_the_results": {"notes": ["By Löwdin's projections in our DFT code, Pt1's d orbitals hold 8.96 electrons, and dxy + dx²−y² − (dxz + dyz)/2 − dz² is +0.02, with z along the axis of Vzz; Pt2's d orbitals hold 8.96 electrons, and dxy + dx²−y² − (dxz + dyz)/2 − dz² is −0.05, with z along the axis of Vzz. These counts move charge from anions to cations, so they compare only between sites with like neighbours, and to about 0.03 electron. A positive imbalance makes Vzz more positive, but uneven p orbitals, which aren't counted, often outweigh it.", "The gradient at Pt1 and Pt2 is what is left of large parts that cancel.", "The gradient at Ni1 and Ni2 is less sure than the known error says. In our repeats of gradients over 0.3 × 10²¹ V/m² that passed our other checks, our DFT code's and VASP's sizes differed by over a quarter at 17 of 48 sites of Ni, against 4% of the sites of most other elements.", "At Ti, Ni1 and Ni2, a coarser mesh of k-points may change the gradient by up to a quarter, or by 0.04 × 10²¹ V/m² where it is small.", "We haven't compared a gradient at Pt1 and Pt2 with measurement, so the known error doesn't cover it.", "The remaining notes are on the crystal's structure and ground state.", "The magnetic order is undecided, since the lowest states are too close to rank with confidence."]}, "run_times": {"this_property": ["Our DFT code, r²SCAN single point with electric field gradients (9 atoms, 3,456 k-points, spin-polarised): 4.1 min on 16 vCPUs (Intel Xeon).", "Our DFT code, r²SCAN single point with electric field gradients on a coarser k-mesh as a check (9 atoms, 1,600 k-points, spin-polarised): 99 s on 16 vCPUs (Intel Xeon).", "Our DFT code, r²SCAN single point (9 atoms, 784 k-points, spin-polarised): 1.9 min on 16 vCPUs (Intel Xeon).", "Together these used 2.0 vCPU-hours."]}}